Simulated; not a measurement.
{"formula": "RhP2", "space_group": "P2_1/c", "property": "point defect", "of": {"defect": "Se on P's site", "site": ["P", "4e", 0.3398, 0.6198, 0.1335]}, "method": {"name": "HSE06 supercell at one k-point, with the atoms held where r²SCAN left them after a search in PBEsol, and corrected for its size", "program": "VASP 6.6.1, with our DFT code for the band gap and the permittivities, and pydefect 0.10.1 for the correction", "known_error": "Twenty donors' levels were 0.13 eV from measured ones on average, but the eight deeper than 0.1 eV were 0.3 off and the worst 1.2."}, "notes": ["Charges from +1 to −1 were calculated, in a supercell of 72 atoms whose images lie 10.9 Å apart. There, at one mean-value k-point, away from Γ, VASP relaxed nine defect structures with PBEsol, and then, with r²SCAN, the best at each charge that the defect held. A relaxation stops, often at its first step in the second functional, once it is predicted to gain under 4 meV more in the first or 8 meV in the second, and that gain is counted. One that runs out of steps may have up to 50 meV left. The size correction (after Kumagai and Oba) uses a static permittivity of 24 to 27 by axis. Of two sites it is on the one that is lowest at a charge of +1, by 0.33 eV in PBEsol. Its other charges were started only there, and on another site its levels may differ.", "Only the nearest neighbours are listed, so longer bonds may be left out.", "A shallow level's depth isn't the hybrid's own, since the model takes its mass and permittivity from the study in r²SCAN."], "caution": "Some of these results are doubtful; see the notes after them.", "values": {"host_band_gap_eV": 0.82, "stable_charges": [1, 0], "further_charges_may_be_stable": true, "transition_levels": [{"charges": "+1/0", "above_valence_band_eV": 0.78, "below_conduction_band_eV": 0.04, "kind": "shallow donor"}]}, "structure": {"cell": {"a": 5.766, "b": 5.81, "c": 5.858, "beta": 112.47}, "sites": [["Rh", "4e", 0.2278, 0.0016, 0.2105], ["P", "4e", 0.1656, 0.1226, 0.813], ["P", "4e", 0.3398, 0.6198, 0.1335]], "relaxed_in": "r²SCAN", "starting_structure": "a calculated one from the Materials Project"}, "ground_state": {"method": "r²SCAN", "program": "our DFT code", "energy_above_hull_meV_per_atom": 0, "magnetic_order": "none"}, "notes_on_the_results": {"notes": ["VASP then ran HSE06 on two of the defect's structures and on the perfect cell, with the atoms held. Those are the states that were stable in r²SCAN or might become so, and the hybrid hasn't tested any other charge. The valence-band top is the perfect cell's highest level, moved by r²SCAN's step from its k-point to the true top, and the gap of 0.8 eV is HSE06's by our DFT code.", "As the Fermi level rises through the gap, the defect's charge goes from +1 to 0. (+1/0) is shallow: no deeper state of its electron was found, and a hydrogen-like model with a calculated band mass of 1.8 free-electron masses binds it by roughly 0.038 eV. No negative state was found to be stable in the gap.", "Counting from the valence-band top, the study from r²SCAN's energies, in the same gap, has (+1/0) shallow, about 0.038 eV from the conduction-band bottom by a hydrogen-like model.", "At a charge of +1, it has 1 P at 2.32 Å and 3 Rh at 2.46 Å, where P had 1 P at 2.22 Å and 3 Rh at 2.41 Å.", "In HSE06 some of the charge is in a band at a charge of 0, so that state is left out.", "This method can miss carriers that trap themselves on low-spin Co in its oxides, so it may miss one on Rh here, and a shallow level may in truth be deep. At a charge of −1 the extra electrons spread widely from each of the search's usual starting structures that settled in PBEsol, whose conduction band lies too low. So four distorted starting structures were relaxed again at a k-point where that band lies 0.10 eV higher. None gave a settled structure with those electrons localised in the gap. A DX centre isn't ruled out.", "These further numbers aren't settled. A state at a charge of 0 isn't counted, since some of the charge is in a band. If it is counted, then by HSE06's own states, at +1 and 0, (+1/0) lies 0.04 eV below the conduction-band bottom. The energy of so spread an electron depends on the cell. At its one k-point, the perfect crystal's lowest empty level lies 0.20 eV above the conduction-band bottom, and the electron gains up to 0.12 eV by exchange with itself.", "The remaining notes are on the crystal's structure and ground state.", "In r²SCAN, a gap as narrow as this crystal's is often half the real one, or less."]}, "run_times": {"this_property": ["Our DFT code, r²SCAN single point (12 atoms, 48 k-points): 8 s on 4 vCPUs (AMD EPYC).", "Our DFT code, HSE06 single point with band energies (12 atoms, 90 k-points, bands at 7 k-points): 2.0 min on 16 vCPUs (AMD EPYC).", "Our DFT code, r²SCAN single point with band energies (12 atoms, 5×5×5 k-mesh, bands at 4 k-points): 10 s on 4 vCPUs (AMD EPYC).", "Our DFT code, r²SCAN DFPT Γ-point phonons, permittivity and Born charges with their ground state (12 atoms, 128 k-points, 520-point k-mesh for the density and further k-points of its own for the field's response): 2.2 min on 16 vCPUs (AMD EPYC).", "pydefect, finite-size charge corrections, 9 runs: 2 to 3 s each on 4 vCPUs (AMD EPYC), summing to 23 s.", "Its runs, timed or not, include those on the perfect crystal, and the semilocal search for the defect's structures."]}}